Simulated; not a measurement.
{"formula": "Sr2CuO2Cl2", "space_group": "I4/mmm", "property": "the electronic and static permittivities, Born charges and optical vibrations at Γ", "method": {"name": "the dielectric response, starting from the crystal as relaxed in r²SCAN", "program": "our DFT code", "run_in": "r²SCAN, with HSE06's ε∞", "as_run": ["Our DFT code calculated the vibrations at Γ and the Born charges in r²SCAN, from the forces and the Berry phases with atoms moved, for the relaxed crystal, in its magnetic order and averaged over that order's domains. Perturbation theory here doesn't take that functional with spin, so the electronic permittivity is HSE06's, on the same structure. In our tests HSE06's electronic permittivity was 5% below the measured one in MnO, and 7 to 25% below PBEsol+U's in four oxides."], "by_quantity": ["birefringence: HSE06, on the structure from r²SCAN, of the electrons alone, at long wavelengths; in size", "electronic permittivity: HSE06, on the structure from r²SCAN", "refractive index: HSE06, on the structure from r²SCAN, of the electrons alone, at long wavelengths"], "in_general": "Perturbation theory gives the electronic permittivity and, except in most magnets, the Born charges. Where it can't take the ground state's functional, another stands in. Harmonic vibrations give the ions' part. Against measurements, r²SCAN's electronic permittivity was typically 5% off (HSE06's 2%), at worst 31% high or 66% low, and the top frequency 3%. Across 120 crystals, r²SCAN's static permittivity was typically 4% off below 20, and 21% above. Our DFT code gives the electrons' response and force constants. A repeat uses VASP. Our own scripts take slopes where runs give only forces or Berry phases, impose symmetry and sum rules, find the modes, and apply Gonze and Lee's formulas."}, "notes": ["Our DFT code calculated the vibrations at Γ and the Born charges in r²SCAN, from the forces and the Berry phases with atoms moved, for the relaxed crystal, in its magnetic order and averaged over that order's domains. Perturbation theory here doesn't take that functional with spin, so the electronic permittivity is HSE06's, on the same structure. In our tests HSE06's electronic permittivity was 5% below the measured one in MnO, and 7 to 25% below PBEsol+U's in four oxides."], "structure": {"cell": {"a": 3.959, "c": 15.792}, "sites": [["Sr", "4e", 0, 0, 0.3933], ["Cu", "2a", 0, 0, 0], ["O", "4c", 0, 0.5, 0], ["Cl", "4e", 0, 0, 0.1822]], "relaxed_in": "r²SCAN", "starting_structure": "a measured one from the Crystallography Open Database"}, "values": {"electronic_permittivity": "3.74 (in HSE06, on the structure from r²SCAN)", "static_permittivity": 9.6, "refractive_index": "1.935 (in HSE06, on the structure from r²SCAN)", "birefringence": "0.141 (in HSE06, on the structure from r²SCAN)", "lowest_optical_vibration_at_Γ_in_cm⁻¹": "96 (in r²SCAN)", "highest_vibration_at_Γ_without_the_longitudinal_shift_in_cm⁻¹": "510 (in r²SCAN)", "highest_vibration_at_Γ_with_the_longitudinal_shift_in_cm⁻¹": 574}, "notes_on_the_results": {"notes": ["Electronic permittivity ε∞, with the ions held: 3.92 in the plane of a and b and 3.38 along c, with a mean of 3.74. Well below the gap and above the vibrations, the mean gives a refractive index of 1.935, and the birefringence is 0.141, with the lower index for a field along c.", "Born charges in e, as means over directions: Sr +2.46, Cu +2.02 (principal values +1.00, +2.54 and +2.54), O −2.18 (principal values −3.12, −1.85 and −1.55), Cl −1.29.", "Static permittivity, with the ions free and the cell held: 9.35 in the plane of a and b and 10.1 along c, with a mean of 9.59. Of the 5.85 that the ions add to the mean, 1.88 comes from the vibration at 136 cm⁻¹ (kinetic energy 62% Cl and 36% Sr), 1.86 from that at 171 cm⁻¹ (48% Sr, 25% Cu and 21% Cl) and 1.01 from that at 336 cm⁻¹ (84% O and 15% Cu). The polar vibrations' mean frequency, weighted by what each adds and taken over inverse squares, is 174 cm⁻¹.", "Optical vibrations at Γ, without the longitudinal shift, in cm⁻¹: 96 (×2), 136*, 136* (×2), 148*, 160, 171* (×2), 179 (×2), 223, 245, 336* (×2), 364*, 510* (×2). Those marked * are infrared-active. The lowest one's kinetic energy is 82% Sr and 18% Cl, and the highest one's 90% O. With the field that a long polar wave brings, the highest frequency in any direction is 574 cm⁻¹, and that vibration's kinetic energy is 85% O and 12% Cu.", "For comparison, the crystal was relaxed again and calculated wholly in PBEsol, with a U of 7 eV on Cu. Its volume there is 2.6% smaller. That gives a mean electronic permittivity of 5.16 and a static one of 11.5, with the lowest vibration at 94 cm⁻¹."]}, "run_times": {"this_calculation": ["Our DFT code, r²SCAN finite-difference Γ-point phonons with their ground state (14 atoms, 120 k-points, spin-polarised): 7.2 min on 16 vCPUs (AMD EPYC).", "Our DFT code, r²SCAN single point with Berry-phase polarisation, 11 runs (14 atoms, 7×7×7 k-mesh, spin-polarised): 61 s to 3.8 min each on 16 vCPUs, summing to 22 min.", "Our DFT code, HSE06 single point (14 atoms, 36 k-points, spin-polarised): 20 s on 16 vCPUs (AMD EPYC).", "Our DFT code, HSE06 DFPT permittivity and Born charges with their ground state (14 atoms, 36 k-points, spin-polarised): 5.5 min on 32 vCPUs (AMD EPYC).", "Our DFT code, PBEsol+U single point, 6 runs (14 atoms, spin-polarised): from 5 s (24 k-points, light settings) to 14 s (200 k-points) on 4 vCPUs (AMD EPYC), summing to 48 s.", "Our DFT code, PBEsol+U search for the lowest filling of the orbitals, 2 runs (14 atoms, 15 k-points, spin-polarised, light settings): 3 s each on 4 vCPUs (AMD EPYC).", "Our DFT code, PBEsol+U relaxation (14 atoms, 72 k-points, spin-polarised, 5 steps): 17 s on 16 vCPUs (Intel Xeon).", "Our DFT code, PBEsol+U single point with band energies, 3 runs (14 atoms, 200 k-points, spin-polarised): from 9 s (bands at 44 k-points) to 12 s (bands at 106 k-points) on 16 vCPUs (AMD EPYC), summing to 32 s.", "Our DFT code, PBEsol+U DFPT Γ-point phonons, permittivity and Born charges with their ground state (14 atoms, 75 k-points, 672-point k-mesh for the field's response in a reduced basis, spin-polarised): 4.2 min on 16 vCPUs (AMD EPYC).", "Together these used 12 vCPU-hours."]}}